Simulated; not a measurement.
{"material": "amorphous SiO₂/largely crystalline HfO₂ with an oxide layer of 50% Dy and 50% Sr", "family": "dipole layers between amorphous silica and largely crystalline hafnia", "design": {"dopant": "Dy", "codopant": "Sr", "share": 50}, "added_cations_1e14_per_cm2": {"Dy": 3.63, "Sr": 3.63}, "method": "Learned potentials made this structure. NEP89 quenched the two films, and PET-MAD relaxed them, and then, with every mass set to 25 u, melted the middle of the stack at 5000 K, held it at 3200 K for 4.5 ps, cooled it to 1400 K in 9 ps and then to 100 K, and relaxed it. r²SCAN in our DFT code at 500 eV (PAW, Γ point, dipole correction) then relaxed it for up to 12 steps, towards 0.12 eV/Å. Atoms tagged 0 stayed where the potentials put them, and those tagged 2 moved as one body. The undoped stacks' and crystalline oxides' values were calculated beforehand in our DFT code, with the same PAW files. A threshold shift is the vacuum step of a blank, which is the same stack with a layer of HfO₂, less this stack's. The learned potential is poor for open 4f shells, so it melted Y in place of Dy, and only the DFT relaxation tells the two apart. There Dy is trivalent, with its 4f electrons held in the core, so their levels are left out of the gap.", "check_against_measurements": "This method missed its check: for six elements, differences between mean shifts were 0.32 V off, where 0.25 was allowed and predicting no change gives 0.44. That supports a large change's direction, and not its size. The other quantities are unchecked. Measured with Dy alone, in other stacks: about −0.25 V from a 1 nm cap, of which an unknown share reached the interface (Van Elshocht et al., Journal of Vacuum Science and Technology B 27, 209, 2009). Measured with Sr alone, in other stacks: the most negative of five caps of unknown dose (Kirsch et al., Applied Physics Letters, 2008), whose shifts were 0.25 to 0.6 V in size (Sivasubramani et al., VLSI Symposium 2007).", "limits": "There is no silicon channel, gate metal or fixed charge, and the layer was put at the interface by hand. The potentials have no explicit long-range electrostatics. PET-MAD's energies favour large dipoles more than r²SCAN's do, so it probably exaggerates differences between layers. The slab's free faces can set its gap. The melt's height is fixed by an assumed volume for each oxide, which the added thickness mostly repeats.", "note": "This is one small glass. Its step scatters from glass to glass by 0.6 to 1.2 V, depending on the layer, so only the mean of many is a prediction. A state's shares are as our DFT code divides it among the atoms, and another division would give other shares.", "caution": "Some of these results are doubtful; see the notes after them.", "zero_of_the_shifts": "The blank only adds HfO₂ to HfO₂, which should shift nothing, yet its vacuum step lies 0.26 ± 0.05 V from that of the stack with no layer, for an unknown cause. So the zero of these shifts is unsure by about that much, and those from the blank were mostly more negative than the measured ones.", "threshold_shift_of_all_cells_V": {"mean": -0.905, "standard_error": 0.085, "cells": 127, "mean_from_the_stack_with_no_layer": -0.65}, "r2SCAN": {"vacuum_step_hafnia_less_silica_eV": -1.816, "slab_gap_eV": 3.554, "highest_filled_state_shares": {"O": 0.95, "Si": 0.03, "Hf": 0.0, "Dy": 0.01, "Sr": 0.01}, "lowest_empty_state_shares": {"O": 0.4, "Si": 0.0, "Hf": 0.59, "Dy": 0.0, "Sr": 0.0}, "threshold_shift_V": 0.549, "largest_force_left_eV_per_angstrom": 0.105, "dopants": {"Dy": {"effective_coordination_number": 5.2, "oxygen_bond_angstrom": 2.243, "share_of_its_oxygens_on_Si": 0.81, "share_of_its_oxygens_on_Hf": 0.19}, "Sr": {"effective_coordination_number": 5.75, "oxygen_bond_angstrom": 2.582, "share_of_its_oxygens_on_Si": 0.48, "share_of_its_oxygens_on_Hf": 0.64}}, "Si_O_Si_bridges": 39, "oxygens_on_one_Si": 18, "O_O_bonds": 0}, "structure_from_the_learned_potentials": {"cell_angstrom": [10.5, 10.5, 29.0], "elements": "O O Si O O O O O O Si Si O Si Si Si O O O Si O O O Si O O O Si Si O O Si O O O Si O Si O O Si O O O O O Si O Si O Si Si O O Si Si Si O O O O O Si O O O O Si Si O O O O Hf O O Hf Hf O O Hf O O O Hf O O O O O O O O O Hf O O O Hf Hf O O Hf O Hf O O Hf O Hf O Hf O O O Hf O Hf Hf O O O O O Hf Hf O Hf Hf Hf Hf O O O O O O Hf O O O O Hf O O Dy Sr O O Dy Dy O Dy O O O O O O Sr Sr O Sr", "tags": "011110111000001011111011111000010110111000100010011000110110111011010101211221211111222112112222112221111222212121111222221121121111112211222222111111111111111111", "positions_angstrom": [[4.499, 5.243, 7.946], [2.132, 2.824, 9.452], [6.384, 6.678, 10.92], [9.854, 5.99, 13.268], [0.924, 3.154, 15.191], [5.368, 9.921, 7.775], [6.764, 2.745, 14.485], [8.095, 2.166, 10.969], [10.173, 6.189, 10.308], [0.792, 3.009, 8.596], [7.914, 2.068, 6.322], [8.447, 5.785, 8.455], [2.76, 0.124, 5.581], [0.438, 2.083, 5.811], [8.587, 6.568, 14.117], [2.792, 8.955, 5.168], [7.642, 7.61, 10.3], [5.539, 6.986, 12.263], [8.562, 6.234, 9.998], [5.896, 4.451, 16.334], [2.249, 1.484, 16.678], [0.823, 3.657, 5.426], [0.469, 9.719, 11.181], [6.108, 0.983, 9.8], [6.964, 0.15, 12.291], [7.433, 5.366, 10.881], [3.062, 3.057, 10.727], [3.788, 9.513, 7.969], [1.086, 4.467, 7.877], [6.609, 2.054, 5.316], [2.963, 7.455, 5.999], [4.108, 9.823, 12.224], [4.731, 3.863, 5.691], [4.892, 4.352, 13.677], [3.924, 5.711, 9.354], [4.02, 1.155, 5.163], [1.152, 6.95, 10.423], [5.81, 2.491, 12.047], [1.839, 0.112, 11.273], [8.201, 5.135, 6.998], [9.337, 1.757, 5.568], [6.716, 5.608, 6.429], [9.909, 0.304, 10.606], [8.079, 3.522, 7.026], [2.84, 0.066, 7.2], [6.01, 0.874, 8.191], [5.108, 6.678, 9.878], [5.057, 2.26, 5.849], [9.622, 5.495, 6.228], [9.669, 1.9, 10.925], [5.358, 2.808, 13.563], [3.342, 8.028, 7.476], [1.396, 0.926, 5.121], [5.08, 5.308, 6.416], [0.758, 2.152, 16.436], [7.179, 4.014, 15.468], [7.493, 1.018, 7.512], [3.756, 1.611, 10.886], [3.993, 4.412, 10.385], [1.676, 6.366, 6.016], [2.408, 6.336, 9.501], [3.434, 0.001, 10.944], [10.083, 2.843, 9.625], [4.261, 6.503, 5.618], [3.567, 9.677, 9.562], [0.24, 9.198, 12.677], [0.707, 5.04, 6.365], [6.733, 1.382, 11.289], [0.707, 1.94, 7.393], [1.758, 6.79, 11.908], [5.08, 1.998, 7.462], [2.418, 3.623, 12.106], [9.054, 4.666, 22.34], [5.551, 9.838, 20.142], [4.948, 1.979, 19.576], [3.803, 2.079, 23.445], [7.303, 2.08, 23.447], [1.5, 7.379, 19.665], [5.552, 6.028, 23.82], [0.366, 1.842, 19.756], [0.569, 0.272, 18.7], [2.216, 5.658, 14.2], [8.902, 2.041, 19.446], [6.94, 1.519, 19.418], [0.299, 8.802, 22.064], [9.056, 3.224, 23.869], [3.802, 8.802, 22.061], [7.629, 8.485, 17.903], [9.488, 7.249, 15.381], [3.807, 6.08, 21.862], [3.87, 4.621, 18.042], [6.133, 6.959, 19.638], [7.297, 8.801, 22.062], [9.047, 9.914, 22.347], [7.301, 6.082, 21.862], [9.048, 0.78, 23.82], [2.171, 9.756, 20.319], [0.295, 8.975, 19.628], [5.55, 9.918, 22.35], [7.307, 3.552, 22.054], [2.052, 3.221, 23.863], [0.405, 5.758, 19.712], [4.214, 1.928, 14.249], [8.825, 3.899, 18.217], [8.981, 9.778, 20.291], [0.303, 6.082, 21.86], [5.555, 4.668, 22.338], [5.551, 0.783, 23.826], [0.3, 7.325, 23.45], [0.269, 2.851, 17.873], [3.801, 7.326, 23.45], [5.297, 4.68, 20.228], [9.047, 8.47, 23.874], [10.357, 5.533, 17.804], [9.194, 7.168, 17.332], [0.259, 8.567, 17.594], [7.543, 8.16, 19.932], [0.301, 2.079, 23.444], [2.05, 6.026, 23.816], [3.805, 3.55, 22.052], [2.051, 0.779, 23.817], [0.299, 0.831, 21.861], [3.646, 9.808, 17.886], [5.838, 5.402, 18.197], [7.297, 7.326, 23.451], [7.758, 7.761, 13.52], [1.601, 10.02, 16.838], [2.05, 9.913, 22.345], [3.716, 3.63, 19.692], [3.741, 0.377, 19.631], [1.981, 4.608, 20.236], [6.927, 3.394, 18.665], [9.328, 4.561, 20.166], [5.104, 7.224, 17.378], [3.809, 0.831, 21.863], [2.051, 8.469, 23.873], [5.696, 9.12, 17.219], [7.835, 5.694, 17.735], [7.298, 0.832, 21.864], [0.303, 3.551, 22.05], [5.548, 8.473, 23.879], [2.055, 4.665, 22.338], [9.051, 6.028, 23.818], [5.554, 3.226, 23.865], [0.596, 4.18, 13.286], [7.954, 0.804, 15.541], [10.402, 2.369, 12.279], [2.403, 1.977, 19.745], [0.946, 7.555, 13.916], [3.656, 5.622, 12.557], [1.954, 9.197, 15.15], [5.999, 9.011, 13.209], [10.47, 0.755, 16.059], [9.364, 7.328, 19.594], [6.036, 9.518, 15.388], [7.769, 5.279, 14.659], [6.697, 0.486, 17.794], [8.4, 3.278, 16.297], [3.46, 3.969, 15.707], [2.205, 0.774, 13.676], [0.769, 8.503, 10.109], [3.813, 7.486, 19.789]]}, "structure_after_r2SCAN": {"cell_angstrom": [10.5, 10.5, 29.0], "elements": "O O Si O O O O O O Si Si O Si Si Si O O O Si O O O Si O O O Si Si O O Si O O O Si O Si O O Si O O O O O Si O Si O Si Si O O Si Si Si O O O O O Si O O O O Si Si O O O O Hf O O Hf Hf O O Hf O O O Hf O O O O O O O O O Hf O O O Hf Hf O O Hf O Hf O O Hf O Hf O Hf O O O Hf O Hf Hf O O O O O Hf Hf O Hf Hf Hf Hf O O O O O O Hf O O O O Hf O O Dy Sr O O Dy Dy O Dy O O O O O O Sr Sr O Sr", "tags": "011110111000001011111011111000010110111000100010011000110110111011010101211221211111222112112222112221111222212121111222221121121111112211222222111111111111111111", "positions_angstrom": [[4.499, 5.243, 7.946], [2.132, 2.811, 9.454], [6.396, 6.659, 10.919], [9.92, 5.966, 13.259], [1.006, 3.1, 15.198], [5.368, 9.921, 7.775], [6.821, 2.723, 14.454], [8.125, 2.157, 10.992], [10.174, 6.207, 10.306], [0.792, 3.009, 8.596], [7.914, 2.068, 6.322], [8.447, 5.785, 8.455], [2.76, 0.124, 5.581], [0.438, 2.083, 5.811], [8.648, 6.538, 14.099], [2.792, 8.955, 5.168], [7.632, 7.605, 10.292], [5.57, 6.972, 12.274], [8.566, 6.235, 9.991], [5.984, 4.406, 16.333], [2.332, 1.423, 16.687], [0.823, 3.657, 5.426], [0.512, 9.723, 11.195], [6.127, 0.98, 9.799], [6.991, 0.131, 12.273], [7.453, 5.358, 10.89], [3.079, 3.039, 10.714], [3.788, 9.513, 7.969], [1.086, 4.467, 7.877], [6.609, 2.054, 5.316], [2.963, 7.455, 5.999], [4.145, 9.808, 12.212], [4.731, 3.863, 5.691], [4.922, 4.331, 13.664], [3.924, 5.701, 9.35], [4.02, 1.155, 5.163], [1.159, 6.947, 10.426], [5.834, 2.473, 12.033], [1.872, 0.128, 11.277], [8.201, 5.135, 6.998], [9.337, 1.757, 5.568], [6.716, 5.608, 6.429], [9.94, 0.297, 10.62], [8.079, 3.522, 7.026], [2.84, 0.066, 7.2], [6.01, 0.874, 8.191], [5.103, 6.656, 9.902], [5.057, 2.26, 5.849], [9.622, 5.495, 6.228], [9.698, 1.893, 10.931], [5.402, 2.792, 13.549], [3.342, 8.028, 7.476], [1.396, 0.926, 5.121], [5.08, 5.308, 6.416], [0.849, 2.09, 16.439], [7.252, 3.974, 15.446], [7.493, 1.018, 7.512], [3.788, 1.6, 10.867], [4.003, 4.394, 10.37], [1.676, 6.366, 6.016], [2.409, 6.328, 9.5], [3.46, -0.007, 10.937], [10.094, 2.847, 9.638], [4.261, 6.503, 5.618], [3.573, 9.656, 9.565], [0.311, 9.202, 12.697], [0.707, 5.04, 6.365], [6.761, 1.37, 11.276], [0.707, 1.94, 7.393], [1.77, 6.765, 11.907], [5.08, 1.998, 7.462], [2.456, 3.607, 12.105], [9.136, 4.562, 22.345], [5.634, 9.743, 20.155], [5.044, 1.896, 19.611], [3.884, 1.975, 23.451], [7.384, 1.976, 23.453], [1.58, 7.293, 19.676], [5.634, 5.924, 23.826], [0.449, 1.774, 19.758], [0.648, 0.194, 18.725], [2.277, 5.639, 14.189], [8.98, 1.965, 19.448], [7.024, 1.434, 19.417], [0.38, 8.698, 22.069], [9.137, 3.12, 23.875], [3.884, 8.698, 22.066], [7.702, 8.399, 17.889], [9.537, 7.21, 15.377], [3.888, 5.976, 21.867], [3.967, 4.523, 18.046], [6.21, 6.883, 19.66], [7.379, 8.697, 22.068], [9.129, 9.81, 22.352], [7.382, 5.978, 21.867], [9.13, 0.676, 23.825], [2.264, 9.668, 20.321], [0.379, 8.891, 19.629], [5.632, 9.814, 22.356], [7.389, 3.448, 22.059], [2.133, 3.117, 23.869], [0.487, 5.673, 19.712], [4.274, 1.902, 14.248], [8.902, 3.824, 18.214], [9.063, 9.692, 20.297], [0.385, 5.978, 21.866], [5.637, 4.564, 22.344], [5.633, 0.679, 23.832], [0.381, 7.221, 23.456], [0.345, 2.776, 17.875], [3.883, 7.222, 23.455], [5.384, 4.591, 20.235], [9.128, 8.366, 23.88], [10.444, 5.462, 17.807], [9.281, 7.093, 17.33], [0.347, 8.488, 17.596], [7.615, 8.096, 19.914], [0.383, 1.975, 23.449], [2.132, 5.922, 23.822], [3.887, 3.446, 22.057], [2.133, 0.675, 23.822], [0.38, 0.727, 21.866], [3.729, 9.741, 17.88], [5.925, 5.329, 18.205], [7.379, 7.222, 23.456], [7.821, 7.73, 13.499], [1.682, 9.954, 16.842], [2.132, 9.809, 22.35], [3.806, 3.542, 19.693], [3.825, 0.296, 19.635], [2.061, 4.517, 20.244], [7.007, 3.311, 18.657], [9.422, 4.464, 20.172], [5.175, 7.154, 17.397], [3.89, 0.727, 21.868], [2.132, 8.365, 23.878], [5.767, 9.047, 17.197], [7.922, 5.619, 17.75], [7.38, 0.728, 21.869], [0.385, 3.447, 22.055], [5.63, 8.369, 23.884], [2.136, 4.561, 22.344], [9.133, 5.924, 23.824], [5.635, 3.122, 23.87], [0.655, 4.147, 13.304], [8.016, 0.77, 15.535], [10.435, 2.358, 12.286], [2.488, 1.895, 19.749], [1.002, 7.526, 13.904], [3.692, 5.604, 12.522], [2.032, 9.145, 15.158], [6.052, 8.984, 13.189], [10.544, 0.702, 16.073], [9.444, 7.248, 19.592], [6.118, 9.451, 15.376], [7.84, 5.242, 14.646], [6.769, 0.397, 17.805], [8.464, 3.227, 16.283], [3.519, 3.957, 15.696], [2.26, 0.739, 13.677], [0.801, 8.507, 10.127], [3.892, 7.405, 19.778]]}, "notes_on_the_results": {"known_limit": "Where our DFT code holds a lanthanide's 4f shell in the core, it uses pslibrary's PAW files with an added f projector. That projector was set by agreement with VASP, so a repeat in VASP isn't wholly independent. "}, "run_times": ["melt and quench of 2 cells with the learned potential PET-MAD, 64 runs (162 atoms): 2,756 to 5,917 s each on 4 vCPUs (AMD EPYC, Intel Xeon).", "r²SCAN relaxation in our DFT code, 128 runs (162 atoms): 117 to 657 s each on 16 vCPUs (AMD EPYC, Intel Xeon).", "HSE06 single point in our DFT code, 3 runs (162 atoms): 577 to 1,061 s each on 16 vCPUs (AMD EPYC, Intel Xeon)."]}